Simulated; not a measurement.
{"formula": "Pt8In2As", "space_group": "P4/mmm", "property": "relaxed structure and formation energy", "method": {"name": "r²SCAN", "program": "our DFT code", "known_error": "On alloys and other crystals with few anions or none in our tests, it missed measured formation enthalpies by 0.05 eV per atom and volumes by 1.5% on average."}, "notes": ["A learned potential took the relaxation's first steps, and DFT finished it. No distortion of lower symmetry was looked for, except any that an order of spins or orbitals brings, so the crystal may be unstable against one.", "The values with spin–orbit coupling rest on a further run, with no atom moved. All the others leave it out. In our tests on six compounds, our DFT code and VASP differed by 0.01 eV per atom on average in the coupling's effect on the formation energy.", "The hull is built from a list of measured and predicted phases of these elements, in the same method. Most of those were relaxed by a learned potential and then loosely by DFT, which in a few left the potential's cell as it was.", "In our tests the cohesive energies of 22 transition metals missed by 0.4 eV per atom on average, and a compound carries its elements' errors in proportion.", "The states at the Fermi level are averaged over about 0.1 eV.", "A label such as Pt1 counts that element's sites, in the structure's order.", "Our list of phases has no other structure of this formula, so none was compared."], "structure": {"cell": {"a": 4.008, "c": 11.182}, "sites": [["Pt", "2e", 0, 0.5, 0.5], ["Pt", "2g", 0, 0, 0.3206], ["Pt", "4i", 0, 0.5, 0.1373], ["In", "2h", 0.5, 0.5, 0.3194], ["As", "1a", 0, 0, 0]], "relaxed_in": "r²SCAN", "before_relaxation": {"source": "a calculated one from the Materials Project", "space_group": "P4/mmm", "cell": {"a": 4.01, "c": 11.208}, "sites": [["Pt", "2e", 0, 0.5, 0.5], ["Pt", "2g", 0, 0, 0.3204], ["Pt", "4i", 0, 0.5, 0.1375], ["In", "2h", 0.5, 0.5, 0.3197], ["As", "1a", 0, 0, 0]]}}, "values": {"formation_energy_eV_per_atom": -0.416, "energy_above_hull_meV_per_atom": 0, "cohesive_energy_eV_per_atom": 5.24, "band_gap_eV": 0.0, "states_at_fermi_level_per_eV_per_atom": 0.49, "unenhanced_sommerfeld_coefficient_mJ_per_K2_per_mol_of_atoms": 1.17, "density_g_per_cm3": 17.24, "volume_Å3_per_atom": 16.33, "magnetic_order": "none", "formation_energy_with_spin_orbit_eV_per_atom": -0.376, "band_gap_with_spin_orbit_eV": 0.0, "states_at_fermi_level_with_spin_orbit_per_eV_per_atom": 0.41, "dimensions_of_bonding": 3, "is_polar": false, "nearest_neighbours_Å": {"Pt–As": 2.52, "Pt–In": 2.83, "Pt–Pt": 2.83}, "neighbours": {"Pt1": "8 Pt (4 at 2.83 and 4 at 2.84 Å) and 4 In at 2.84 Å [cuboctahedron]", "Pt2": "4 In at 2.83 Å and 8 Pt (4 at 2.84 and 4 at 2.87 Å) [cuboctahedron]", "Pt3": "2 As at 2.52 Å (105° apart), 7 Pt (4 at 2.83, 2 at 2.87 and 1 at 3.07 Å) and 2 In at 2.86 Å", "In": "12 Pt (4 at 2.83, 4 at 2.84 and 4 at 2.86 Å) [cuboctahedron]", "As": "8 Pt at 2.52 Å [AsPt₈ cube]"}, "lowest_mixture_of_other_formulas": [{"formula": "Pt5InAs", "space_group": "P4/mmm", "share_of_atoms": 0.636, "formation_energy_eV_per_atom": -0.402, "structure_is_from": "the Materials Project"}, {"formula": "Pt3In", "space_group": "Pm-3m", "share_of_atoms": 0.364, "formation_energy_eV_per_atom": -0.433, "structure_is_from": "the Materials Project"}], "energy_above_that_mixture_meV_per_atom": -2}, "notes_on_the_results": {"notes": ["The formation energy is relative to fcc Pt, tetragonal In and black As (not its usual form).", "The relaxed crystal is itself among the listed phases, one from the Materials Project, and the Materials Project or the COD lists a sample in its space group.", "No lower state came from starting with parallel spins."]}, "run_times": {"relaxation_and_ground_state": ["Our DFT code, r²SCAN single point, 5 runs (11 atoms): from 17 s (196 k-points, light settings) to 1.7 min (196 k-points, spin-polarised, light settings) on 4 vCPUs (Intel Xeon), summing to 3.5 min.", "Our DFT code, r²SCAN relaxation (11 atoms, 200 k-points, 5 steps): 33 s on 16 vCPUs (Intel Xeon).", "Our DFT code, r²SCAN single point with band energies (11 atoms, 256 k-points, bands at 126 k-points): 14 s on 16 vCPUs (AMD EPYC).", "Our DFT code, r²SCAN single point with density of states (11 atoms, 147 k-points, 1,176-point k-mesh for the density of states): 11 s on 16 vCPUs (AMD EPYC).", "Our DFT code, r²SCAN+SOC single point with density of states (11 atoms, 147 k-points, 1,176-point k-mesh for the density of states): 3.5 min on 16 vCPUs (Intel Xeon).", "Together these used 86 vCPU-minutes."]}}